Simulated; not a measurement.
{"material": "amorphous SiO₂/largely crystalline HfO₂ with an oxide layer of 50% Ca and 50% Dy", "family": "dipole layers between amorphous silica and largely crystalline hafnia", "design": {"dopant": "Ca", "codopant": "Dy", "share": 50}, "added_cations_1e14_per_cm2": {"Ca": 3.63, "Dy": 3.63}, "method": "Learned potentials made this structure. NEP89 quenched the two films, and PET-MAD relaxed them, and then, with every mass set to 25 u, melted the middle of the stack at 5000 K, held it at 3200 K for 4.5 ps, cooled it to 1400 K in 9 ps and then to 100 K, and relaxed it. r²SCAN in our DFT code at 500 eV (PAW, Γ point, dipole correction) then relaxed it for up to 12 steps, towards 0.12 eV/Å. Atoms tagged 0 stayed where the potentials put them, and those tagged 2 moved as one body. The undoped stacks' and crystalline oxides' values were calculated beforehand in our DFT code, with the same PAW files. A threshold shift is the vacuum step of a blank, which is the same stack with a layer of HfO₂, less this stack's. The learned potential is poor for open 4f shells, so it melted Y in place of Dy, and only the DFT relaxation tells the two apart. There Dy is trivalent, with its 4f electrons held in the core, so their levels are left out of the gap.", "check_against_measurements": "This method missed its check: for six elements, differences between mean shifts were 0.32 V off, where 0.25 was allowed and predicting no change gives 0.44. That supports a large change's direction, and not its size. The other quantities are unchecked. No measured shift was compared for Ca. Measured with Dy alone, in other stacks: about −0.25 V from a 1 nm cap, of which an unknown share reached the interface (Van Elshocht et al., Journal of Vacuum Science and Technology B 27, 209, 2009).", "limits": "There is no silicon channel, gate metal or fixed charge, and the layer was put at the interface by hand. The potentials have no explicit long-range electrostatics. PET-MAD's energies favour large dipoles more than r²SCAN's do, so it probably exaggerates differences between layers. The slab's free faces can set its gap. The melt's height is fixed by an assumed volume for each oxide, which the added thickness mostly repeats.", "note": "This is one small glass. Its step scatters from glass to glass by 0.6 to 1.2 V, depending on the layer, so only the mean of many is a prediction. A state's shares are as our DFT code divides it among the atoms, and another division would give other shares.", "caution": "Some of these results are doubtful; see the notes after them.", "zero_of_the_shifts": "The blank only adds HfO₂ to HfO₂, which should shift nothing, yet its vacuum step lies 0.26 ± 0.05 V from that of the stack with no layer, for an unknown cause. So the zero of these shifts is unsure by about that much, and those from the blank were mostly more negative than the measured ones.", "threshold_shift_of_all_cells_V": {"mean": -0.68, "standard_error": 0.082, "cells": 128, "mean_from_the_stack_with_no_layer": -0.415}, "r2SCAN": {"vacuum_step_hafnia_less_silica_eV": -1.6, "slab_gap_eV": 3.032, "highest_filled_state_shares": {"O": 0.94, "Si": 0.04, "Hf": 0.0, "Ca": 0.02, "Dy": 0.0}, "lowest_empty_state_shares": {"O": 0.44, "Si": 0.0, "Hf": 0.56, "Ca": 0.0, "Dy": 0.0}, "threshold_shift_V": 0.177, "largest_force_left_eV_per_angstrom": 0.081, "dopants": {"Ca": {"effective_coordination_number": 4.98, "oxygen_bond_angstrom": 2.426, "share_of_its_oxygens_on_Si": 0.57, "share_of_its_oxygens_on_Hf": 0.52}, "Dy": {"effective_coordination_number": 5.82, "oxygen_bond_angstrom": 2.314, "share_of_its_oxygens_on_Si": 0.52, "share_of_its_oxygens_on_Hf": 0.6}}, "Si_O_Si_bridges": 40, "oxygens_on_one_Si": 16, "O_O_bonds": 0}, "structure_from_the_learned_potentials": {"cell_angstrom": [10.5, 10.5, 29.0], "elements": "O O Si O O O O O O Si Si O Si Si Si O O O Si O O O Si O O O Si Si O O Si O O O Si O Si O O Si O O O O O Si O Si O Si Si O O Si Si Si O O O O O Si O O O O Si Si O O O O Hf Hf O Hf O O Hf O Hf O O Hf Hf O Hf O Hf O O O O O O Hf O O O O O Hf O Hf O O Hf Hf O O Hf O O O O O O O O O Hf O O O O Hf O O Hf Hf Hf O O Hf O Hf Hf O O O O O Hf O O Ca Dy O Dy O Ca O O O O Ca O Ca Dy O Dy O", "tags": "100001000111110101000100000111101001000111011101100111001001000100101010111212121111222121222211111122111121212122212122121122121111222222221122111111111111111111", "positions_angstrom": [[5.555, 4.309, 10.329], [2.27, 1.735, 8.496], [4.449, 5.534, 6.298], [8.019, 7.15, 5.306], [8.524, 3.012, 6.53], [0.491, 4.493, 10.622], [5.318, 6.712, 5.557], [0.569, 9.319, 8.746], [6.514, 10.289, 7.796], [2.946, 0.79, 9.712], [4.082, 8.269, 13.43], [5.992, 8.685, 9.966], [2.542, 5.704, 12.467], [1.684, 10.187, 12.332], [6.81, 8.898, 8.613], [1.002, 5.881, 13.016], [5.598, 1.404, 5.933], [8.341, 9.129, 9.257], [6.651, 0.181, 6.198], [6.735, 7.722, 7.504], [9.37, 0.597, 7.949], [5.342, 8.456, 12.441], [8.494, 4.187, 7.643], [1.124, 5.967, 8.421], [9.398, 8.479, 6.997], [2.342, 7.92, 7.275], [1.857, 1.486, 6.908], [9.649, 3.618, 10.31], [4.148, 1.439, 10.494], [0.023, 7.078, 10.514], [7.673, 4.51, 13.931], [7.057, 4.287, 8.343], [8.578, 3.119, 13.913], [2.818, 5.676, 6.204], [5.484, 4.293, 8.688], [6.85, 4.551, 15.305], [4.62, 2.615, 6.431], [8.17, 0.663, 5.761], [8.886, 5.684, 7.227], [6.518, 8.117, 11.417], [10.146, 8.021, 14.586], [6.701, 6.518, 11.174], [1.88, 10.378, 6.676], [3.571, 6.713, 13.259], [9.755, 2.318, 11.22], [1.048, 5.958, 10.058], [4.791, 5.529, 7.894], [2.33, 1.272, 15.011], [7.934, 8.658, 11.947], [1.972, 9.331, 7.91], [1.638, 6.504, 6.955], [8.32, 4.51, 10.773], [1.517, 0.812, 13.599], [6.826, 4.935, 11.186], [9.27, 1.555, 6.626], [6.573, 7.714, 5.884], [9.873, 9.781, 16.715], [0.367, 1.914, 6.349], [4.869, 4.063, 5.698], [6.958, 1.36, 12.693], [4.868, 2.918, 8.032], [9.285, 6.987, 6.344], [3.149, 9.836, 8.901], [6.557, 4.377, 12.703], [9.59, 3.572, 8.671], [6.321, 9.27, 5.411], [7.786, 1.632, 14.037], [9.541, 9.507, 8.253], [1.835, 0.408, 10.918], [3.066, 2.214, 6.111], [2.828, 4.119, 12.776], [0.346, 6.641, 5.953], [4.704, 1.614, 19.228], [9.672, 6.359, 15.772], [0.224, 9.51, 12.503], [3.016, 0.783, 22.157], [7.6, 0.395, 17.79], [8.266, 9.874, 21.678], [4.699, 5.238, 19.241], [6.514, 7.469, 23.692], [10.486, 9.91, 14.886], [3.897, 1.297, 14.802], [10.172, 6.55, 20.028], [8.515, 1.579, 19.075], [10.015, 6.03, 22.168], [3.012, 4.656, 23.642], [8.269, 3.366, 23.265], [6.391, 6.176, 20.028], [4.767, 8.617, 23.262], [3.771, 3.418, 19.419], [1.267, 7.146, 21.876], [4.764, 1.901, 21.872], [4.766, 7.148, 21.874], [3.013, 9.907, 23.625], [8.489, 8.458, 19.204], [10.232, 8.67, 20.132], [7.295, 3.175, 19.049], [1.454, 2.586, 15.365], [9.996, 0.282, 19.946], [1.368, 4.533, 18.351], [10.014, 7.468, 23.691], [3.016, 6.03, 22.168], [3.726, 6.419, 17.799], [1.508, 3.051, 19.787], [2.744, 1.096, 19.984], [1.249, 1.944, 18.058], [6.515, 6.033, 22.165], [0.132, 3.505, 16.967], [10.019, 2.216, 23.685], [1.814, 0.036, 16.022], [8.266, 8.62, 23.263], [7.98, 7.307, 16.296], [8.271, 4.625, 21.685], [1.27, 1.9, 21.866], [1.261, 9.872, 21.678], [5.342, 2.09, 17.418], [6.518, 9.912, 23.634], [1.328, 8.714, 18.94], [4.771, 9.873, 21.679], [10.02, 4.658, 23.643], [1.905, 0.067, 18.178], [3.016, 2.213, 23.692], [0.056, 4.575, 15.281], [2.88, 9.237, 12.855], [4.761, 4.622, 21.686], [4.765, 3.366, 23.267], [0.686, 6.911, 16.909], [6.516, 4.659, 23.636], [1.836, 6.529, 18.447], [6.928, 3.244, 16.926], [8.117, 9.012, 17.369], [10.017, 3.106, 19.687], [8.264, 7.149, 21.874], [10.018, 0.781, 22.159], [6.516, 2.219, 23.688], [1.266, 8.616, 23.263], [6.516, 0.783, 22.16], [3.018, 7.466, 23.694], [10.015, 9.91, 23.633], [8.267, 1.9, 21.872], [6.067, 8.8, 17.472], [9.164, 4.992, 17.363], [1.268, 3.365, 23.264], [1.266, 4.621, 21.683], [3.866, 0.073, 18.002], [6.109, 8.774, 19.811], [9.761, 7.384, 12.448], [9.016, 0.542, 14.132], [5.27, 0.105, 16.181], [5.952, 4.89, 17.688], [8.758, 0.29, 11.594], [4.581, 8.622, 14.926], [8.972, 2.413, 17.174], [2.499, 6.062, 10.848], [6.379, 0.766, 20.051], [4.809, 2.443, 12.299], [2.991, 6.064, 20.13], [5.632, 6.818, 16.306], [0.672, 3.691, 13.387], [8.658, 5.777, 13.753], [8.378, 5.133, 19.364], [6.857, 1.659, 15.366]]}, "structure_after_r2SCAN": {"cell_angstrom": [10.5, 10.5, 29.0], "elements": "O O Si O O O O O O Si Si O Si Si Si O O O Si O O O Si O O O Si Si O O Si O O O Si O Si O O Si O O O O O Si O Si O Si Si O O Si Si Si O O O O O Si O O O O Si Si O O O O Hf Hf O Hf O O Hf O Hf O O Hf Hf O Hf O Hf O O O O O O Hf O O O O O Hf O Hf O O Hf Hf O O Hf O O O O O O O O O Hf O O O O Hf O O Hf Hf Hf O O Hf O Hf Hf O O O O O Hf O O Ca Dy O Dy O Ca O O O O Ca O Ca Dy O Dy O", "tags": "100001000111110101000100000111101001000111011101100111001001000100101010111212121111222121222211111122111121212122212122121122121111222222221122111111111111111111", "positions_angstrom": [[5.447, 4.39, 10.293], [2.27, 1.735, 8.496], [4.449, 5.534, 6.298], [8.019, 7.15, 5.306], [8.524, 3.012, 6.53], [0.359, 4.579, 10.64], [5.318, 6.712, 5.557], [0.569, 9.319, 8.746], [6.514, 10.289, 7.796], [2.89, 0.783, 9.709], [3.74, 8.349, 13.304], [5.873, 8.713, 9.881], [2.225, 5.829, 12.496], [1.348, 10.218, 12.15], [6.81, 8.898, 8.613], [0.662, 6.038, 12.94], [5.598, 1.404, 5.933], [8.326, 9.139, 9.266], [6.651, 0.181, 6.198], [6.735, 7.722, 7.504], [9.37, 0.597, 7.949], [4.964, 8.348, 12.252], [8.494, 4.187, 7.643], [1.124, 5.967, 8.421], [9.398, 8.479, 6.997], [2.342, 7.92, 7.275], [1.857, 1.486, 6.908], [9.551, 3.674, 10.308], [4.046, 1.423, 10.556], [-0.232, 7.108, 10.349], [7.358, 4.626, 13.842], [7.057, 4.287, 8.343], [8.233, 3.226, 13.848], [2.818, 5.676, 6.204], [5.484, 4.293, 8.688], [6.487, 4.732, 15.172], [4.62, 2.615, 6.431], [8.17, 0.663, 5.761], [8.886, 5.684, 7.227], [6.271, 8.172, 11.367], [9.714, 8.184, 14.368], [6.71, 6.608, 11.117], [1.88, 10.378, 6.676], [3.238, 6.788, 13.365], [9.659, 2.434, 11.306], [0.895, 6.043, 10.034], [4.791, 5.529, 7.894], [1.931, 1.374, 14.782], [7.587, 8.841, 11.974], [1.972, 9.331, 7.91], [1.638, 6.504, 6.955], [8.188, 4.52, 10.757], [1.126, 0.818, 13.415], [6.703, 5.01, 11.141], [9.27, 1.555, 6.626], [6.573, 7.714, 5.884], [9.518, 9.973, 16.577], [0.367, 1.914, 6.349], [4.869, 4.063, 5.698], [6.682, 1.516, 12.48], [4.868, 2.918, 8.032], [9.285, 6.987, 6.344], [3.149, 9.836, 8.901], [6.275, 4.481, 12.618], [9.59, 3.572, 8.671], [6.321, 9.27, 5.411], [7.414, 1.757, 13.878], [9.541, 9.507, 8.253], [1.657, 0.464, 10.785], [3.066, 2.214, 6.111], [2.486, 4.241, 12.764], [0.346, 6.641, 5.953], [4.158, 1.76, 18.981], [9.267, 6.498, 15.549], [-0.135, 9.584, 12.224], [2.448, 0.957, 21.873], [7.045, 0.559, 17.444], [7.697, 10.049, 21.395], [4.175, 5.391, 18.986], [5.946, 7.644, 23.408], [10.109, 10.032, 14.721], [3.494, 1.432, 14.552], [9.588, 6.713, 19.777], [8.009, 1.707, 18.777], [9.447, 6.205, 21.885], [2.443, 4.831, 23.358], [7.7, 3.54, 22.981], [5.844, 6.371, 19.767], [4.198, 8.792, 22.979], [3.242, 3.573, 19.156], [0.698, 7.321, 21.592], [4.196, 2.076, 21.588], [4.198, 7.323, 21.59], [2.445, 10.081, 23.341], [8.027, 8.646, 18.908], [9.779, 8.804, 19.854], [6.798, 3.298, 18.805], [1.0, 2.649, 15.118], [9.469, 0.426, 19.676], [0.889, 4.692, 18.099], [9.446, 7.643, 23.407], [2.447, 6.204, 21.885], [3.263, 6.523, 17.498], [0.984, 3.198, 19.519], [2.188, 1.253, 19.725], [0.748, 2.082, 17.793], [5.946, 6.207, 21.882], [-0.361, 3.641, 16.746], [9.451, 2.391, 23.401], [1.455, 0.144, 15.816], [7.697, 8.795, 22.98], [7.562, 7.483, 16.038], [7.702, 4.799, 21.402], [0.701, 2.075, 21.583], [0.693, 10.047, 21.394], [4.789, 2.259, 17.18], [5.95, 10.087, 23.351], [0.881, 8.83, 18.701], [4.203, 10.048, 21.395], [9.452, 4.833, 23.359], [1.397, 0.205, 17.926], [2.447, 2.387, 23.408], [-0.326, 4.719, 15.095], [2.508, 9.233, 12.69], [4.193, 4.797, 21.402], [4.197, 3.54, 22.983], [0.281, 7.136, 16.617], [5.948, 4.834, 23.353], [1.392, 6.678, 18.135], [6.406, 3.36, 16.713], [7.678, 9.178, 17.081], [9.502, 3.238, 19.368], [7.696, 7.324, 21.59], [9.449, 0.956, 21.875], [5.947, 2.394, 23.404], [0.698, 8.791, 22.979], [5.947, 0.958, 21.876], [2.45, 7.641, 23.411], [9.447, 10.085, 23.35], [7.699, 2.075, 21.588], [5.632, 8.908, 17.248], [8.748, 5.178, 17.146], [0.7, 3.54, 22.981], [0.698, 4.796, 21.4], [3.38, 0.196, 17.797], [5.66, 8.947, 19.523], [9.399, 7.48, 12.244], [8.607, 0.638, 14.021], [4.845, 0.232, 16.02], [5.521, 5.053, 17.502], [8.459, 0.409, 11.481], [4.275, 8.846, 14.736], [8.448, 2.575, 16.911], [2.289, 6.237, 10.89], [5.853, 0.921, 19.762], [4.506, 2.53, 12.352], [2.472, 6.253, 19.852], [5.216, 6.944, 16.066], [0.311, 3.807, 13.203], [8.332, 5.882, 13.592], [7.794, 5.31, 19.077], [6.353, 1.83, 15.101]]}, "notes_on_the_results": {"known_limit": "Where our DFT code holds a lanthanide's 4f shell in the core, it uses pslibrary's PAW files with an added f projector. That projector was set by agreement with VASP, so a repeat in VASP isn't wholly independent. "}, "run_times": ["melt and quench of 2 cells with the learned potential PET-MAD, 64 runs (162 atoms): 2,986 to 5,353 s each on 4 vCPUs (AMD EPYC, Intel Xeon).", "r²SCAN relaxation in our DFT code, 128 runs (162 atoms): 137 to 1,012 s each on 16 vCPUs (AMD EPYC, Intel Xeon).", "HSE06 single point in our DFT code, 4 runs (162 atoms): 480 to 729 s each on 16 vCPUs (AMD EPYC)."]}